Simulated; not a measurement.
{"step": "RuF5* → RuF4* + F*", "covered_by": "H*, 16 in the cell, or 14.9 a nm²", "face": "RuAl(100)", "about": "Part of a network of reactions for the thermal atomic layer deposition of RuAl on itself. The slab was cut from the crystal at rev-vdW-DF2's lattice (a = 2.993 Å), and is 8.8 Å thick, with its lowest 57% of atoms held and Al outermost. In rev-vdW-DF2 it had the lowest surface energy of 8 endings of 5 low-index faces that aren't polar, each in its smallest cell, at chemical potentials midway between those of the film's equilibria with its two neighbouring solids. In rev-vdW-DF2's tests of this slab with Cl, CO and an adatom, a finer k-mesh than the energies' moved an energy of adsorption by up to 0.02 eV (0.9%), a wider cell (where the site was the same) by 0.02 eV (0.9%), and more held layers by 0.02 eV (1.2%), where the percentages are of those energies' mean size.", "method": "Plane-wave PAW DFT in our DFT code. rev-vdW-DF2 made the structures and vibrations, from starts that learned potentials proposed, and r²SCAN+rVV10, optB88-vdW and RPBE are single points on those structures. optB88-vdW is close kin to rev-vdW-DF2, so their agreement shows little. RPBE has no dispersion, so it binds large fragments too weakly, to the slab and to each other. A star marks what is adsorbed. Energies are electronic, with no zero-point energy unless they say so. PET-MAD ran with D3 dispersion. The slab is Al48Ru36, with its lowest 48 atoms held, in a cell of 1.07 nm² by 25 Å, with a dipole correction. Its k-mesh is 2×2 shifted for structures and 3×3 for energies, which are extrapolated from a Gaussian smearing of 0.2 eV. Each energy had a search for lower electronic states. rev-vdW-DF2's also tested for a magnet, and the other methods have spin only where it found one. In a bond or a structure the slab's atoms are marked (s) and the layer's (l), and z is from the slab's highest atom under the layer alone. Atoms count as bonded within 1.22 times the sum of their covalent radii plus 0.1 Å, and hollows of different stacking aren't told apart. Wavenumbers are with the slab held still, so by the reduced mass the stretch of a bond to one of its atoms is too low, by up to about half where that atom is much the lighter. The layer is held still too, so the stretch of a heavy atom's bond to one of its light atoms can be several times too low. The layer's copies are spectators, and whatever the equation names is added to them. Every structure has that same count, which stay whole on the slab but are arranged anew, and its energy is taken against the layer alone, as its own search arranged it, which needn't be the lowest way. What is added can squeeze the spectators into the rest of a small cell, which can cost more than on a wide face at this coverage. Only a metal atom that is added, bare or in a complex, may bond to spectators, and not if one of its ligands is their like. Any other bond to one counts as another species, and so as another step. Whether such a layer would form, or last at a process's temperature, isn't tested here. Each reactant and product is at its lowest found, in a cell of its own with the whole layer. But RuF5* was sought by landing the free molecule, so a lower form may lie behind a barrier. A path may pass through such a form, and the values still count from the given one.", "the_layer_alone_in_rev-vdW-DF2": {"copies_by_their_bonds": {"H to 1 Ru": 9, "H to 1 Al": 7}}, "search": "The learned potential PET-MAD began 18 scans and 40 guesses with the bonds half made, tried tops in 112 further arrangements of the spectators, and refined the lowest. DFT tried 3 of its lowest paths, and a lower one may exist. Moves between sites, of the spectators too, are taken to be faster than the step.", "known_errors": ["Against 15 barriers of small molecules on Ru, Rh, Ir and NiAl, derived from measurements (three are those of functionals that match molecular beams, one of them RPBE), the mean absolute error was 0.41 eV (46% of the mean size) in rev-vdW-DF2, 0.50 (55%) in r²SCAN+rVV10, 0.35 (39%) in optB88-vdW and 0.16 (18%) in RPBE. On average rev-vdW-DF2 put the 7 from the gas 0.56 eV (77%) too low, the 5 splittings on the surface 0.29 eV (31%) too low and the 3 recombinations 0.28 eV (22%) too high. In rev-vdW-DF2, 29 differences between them of over 0.2 eV (0.87 on average) were 58% off, and 86% had the right sign. So rev-vdW-DF2 missed our pass mark (0.2 eV and 25%, with differences under 50% off and 85% right in sign). RPBE met it. Trends between faces are barely tested. No measured case had a halogen, a precursor or a large ligand, or was on Mo or a silicide.", "In all 26 whole reactions that were checked against tabulated enthalpies (of metal halides, carbonyls and RuO₄), all four methods put the way from the gaseous precursor to the film too far uphill, by a mean 1.6 to 1.9 eV a molecule (47% to 57% of the mean size). Their spread doesn't show this error, and how it's shared among the steps is unknown.", "That check is of clean faces. Among spectators only two values were checked, water's binding among O on Ru and CO's barrier to burning among O on Rh (with 0.44 of a layer, against the measured 0.5), and the mean absolute error was 0.18 eV (20% of the mean size) in rev-vdW-DF2, 0.33 (37%) in r²SCAN+rVV10, 0.18 (21%) in optB88-vdW and 0.27 (30%) in RPBE. These are too few for a pass.", "A lower arrangement may exist. A fragment that is no step's reactant has seldom had such a start.", "Of 161 random states and tops on covered faces, a search twice as long from another seed found one lower by over 0.1 eV for 29 (18%), by 1.12 eV at most, and only a higher one for 25. It found one for 1 of the 2 that had none.", "In 14 random cases with no spin in the narrower cells, VASP's r²SCAN+rVV10 gave the saddles' heights over their two ends within 0.008 eV of this program's on average (1.0% of their mean size), and 0.04 eV at worst."], "outcome": "The top is a saddle that was converged on DFT's forces, with a negative curvature along its mode. DFT relaxations from its two sides gave the structures before and after it. Those could stop at 0.05 eV/Å, so either may be a shelf and no true minimum.", "top_above_the_reactants_eV": {"covered": {"rev-vdW-DF2": 0.69, "r²SCAN+rVV10": 0.68, "optB88-vdW": 0.66, "RPBE": 0.5, "range": "0.19 eV, 30% of their mean size (0.03 eV without RPBE)"}}, "top_above_the_free_molecule_eV": {"covered": {"rev-vdW-DF2": -8.55, "r²SCAN+rVV10": -9.5, "optB88-vdW": -8.64, "RPBE": -7.24, "range": "2.26 eV, 27% of their mean size (0.95 eV without RPBE)", "signs": "agree"}, "clean": {"rev-vdW-DF2": -8.28, "r²SCAN+rVV10": -8.49, "optB88-vdW": -8.57, "RPBE": -7.21}}, "rise_of_the_top_from_the_clean_face_eV": {"rev-vdW-DF2": -0.28, "r²SCAN+rVV10": -1.01, "optB88-vdW": -0.07, "RPBE": -0.03, "range": "0.98 eV, 282% of their mean size (0.94 eV without RPBE)", "signs": "too near zero to tell"}, "rates": {"about": "By transition-state theory, at kT/h over the highest in free energy of the top and the two sides, with no tunnelling, diffusion or count of equivalent paths. Where two fragments meet, a constant is per site, and is to be multiplied by both coverages. The adsorbate's atoms vibrate harmonically on a rigid slab, with imaginary modes and those under 50 cm⁻¹ raised to that, which understates the entropy of what is loosely bound. They leave out the layer's own vibrations and the entropy of its arrangements. The products apart have no energy here, so no rise to them is counted.", "°C": [200, 300, 400], "forward": {"rev-vdW-DF2_zero_point_change_to_the_top_eV": -0.05, "rev-vdW-DF2_prefactor_over_the_top_at_300_°C_per_s": "2.8e+13", "log10_rate_constant_per_s": {"rev-vdW-DF2": [6.5, 7.8, 8.7], "r²SCAN+rVV10": [6.7, 7.9, 8.8], "optB88-vdW": [6.9, 8.1, 8.9], "RPBE": [8.5, 9.4, 10.1], "range": [2.0, 1.6, 1.4], "range_without_RPBE": [0.4, 0.3, 0.2]}}, "from_the_gas": {"about": "Of an ideal gas that is trapped at every collision, and then either leaves or takes this step, on 15 sites a nm². It assumes a free way to where the path begins, which may be a ready hole in the layer, so the real chance may be orders of magnitude lower.", "collisions_per_site_and_s_at_10_Pa": [5800.0, 5200.0, 4800.0], "log10_chance_per_collision_if_the_way_in_is_free": {"rev-vdW-DF2": [0.0, 0.0, 0.0], "r²SCAN+rVV10": [0.0, 0.0, 0.0], "optB88-vdW": [0.0, 0.0, 0.0], "RPBE": [0.0, 0.0, 0.0], "range": [0.0, 0.0, 0.0], "range_without_RPBE": [0.0, 0.0, 0.0]}}}, "in_rev-vdW-DF2": {"apart": {"RuF5*": "Ru to 4 Al and 1 Ru; F to 1 Al (×4)"}, "along_the_path": {"before": {"eV_against_the_top_on_the_structures_mesh": -0.66, "parting_Ru1–F3_Å": 2.11, "bonded": "Ru to 4 Al and 1 Ru; F to 1 Al (×4)"}, "top": {"eV_against_the_top_on_the_structures_mesh": 0.0, "parting_Ru1–F3_Å": 2.76, "bonded": "Ru to 4 Al and 1 Ru; F to 1 Al (×4)"}, "after": {"eV_against_the_top_on_the_structures_mesh": -2.68, "parting_Ru1–F3_Å": 4.75, "bonded": "Ru to 4 Al and 1 Ru; F to 1 Al (×5)"}}, "at_the_top": {"bonds_to_the_slab_Å": {"Ru1–Al(s)": [2.59, 2.7, 2.73, 2.73], "Ru1–Ru(s)": [3.07], "F2–Al(s)": [1.73], "F3–Al(s)": [1.75], "F4–Al(s)": [1.76], "F5–Al(s)": [1.76]}, "own_bonds_Å": {"Ru1–F4": 2.13, "Ru1–F5": 2.12, "Ru1–F6": 1.88}, "bader_charge_e": -3.29, "bader_charges_e": {"Ru1": 0.53, "F2": -0.84, "F3": -0.86, "F4": -0.8, "F5": -0.79, "F6": -0.53}, "work_function_eV": {"the_layer_alone": 5.46, "with_it": 6.56}, "moment_of_the_cell_μB": 1.87, "wavenumbers_cm-1": "37i 79 84 127 135 139 142 153 172 187 214 329 371 488 491 493 523 602", "to_the_nearest_spectators_Å": ["F3–H(l) 2.16", "F3–H(l) 2.27", "F2–H(l) 2.38"], "structure_Å": "Ru1 0.00 0.00 1.60; F2 0.30 -2.42 1.61; F3 -0.02 2.76 1.51; F4 2.10 0.33 1.61; F5 -2.07 -0.46 1.64; F6 -0.01 0.12 3.48; Ru(s) -0.01 -0.07 -1.46; Al(s) -0.39 1.98 -0.02; Al(s) 2.03 0.34 -0.15; Al(s) -2.06 -0.46 -0.12; Al(s) 0.38 -2.11 -0.09; H(l) -0.94 4.15 0.14; H(l) 1.76 2.42 0.14; H(l) 0.83 -4.25 0.18"}}, "doubts": ["The barrier to getting through the layer from the gas has no estimate here, and may be what limits this step."], "run_times": ["a search for a fragment's layers with the learned potential PET-MAD (109 atoms): 948 s on 16 vCPUs (AMD EPYC).", "anneals by molecular dynamics, and relaxations with a learned potential, and not DFT (100 atoms): 87 s on one shared H100.", "relaxations with a learned potential, and not DFT (100 atoms): 1 s on one shared H100.", "rev-vdW-DF2 relaxation of a slab in our DFT code, 5 runs (100 atoms): 38 to 52 s each on 16 vCPUs (AMD EPYC).", "rev-vdW-DF2 single point on a slab in our DFT code, with a search for lower electronic states, 2 runs (100 atoms): 27 to 173 s each on 16 vCPUs (AMD EPYC, Intel Xeon).", "a search for a fragment's poses with the learned potential PET-MAD (90 atoms): 1,112 s on 16 vCPUs (Intel Xeon).", "a search for a step's saddles with the learned potential PET-MAD, 2 runs (90 to 106 atoms): 669 to 1,266 s each on 16 vCPUs (AMD EPYC).", "a search for a fragment's poses among spectators with the learned potential PET-MAD (106 atoms): 894 s on 16 vCPUs (AMD EPYC).", "rev-vdW-DF2 search for a saddle and its ends in our DFT code, with the learned potential PET-MAD choosing the steps (106 atoms): 4,310 s on 16 vCPUs (Intel Xeon).", "r²SCAN+rVV10 single point on a slab in our DFT code, with a search for lower electronic states (100 atoms): 105 s on 16 vCPUs (AMD EPYC).", "optB88-vdW single point on a slab in our DFT code, with a search for lower electronic states (100 atoms): 35 s on 16 vCPUs (AMD EPYC).", "RPBE single point on a slab in our DFT code, with a search for lower electronic states (100 atoms): 28 s on 16 vCPUs (AMD EPYC).", "rev-vdW-DF2 single point on a slab in our DFT code, with a search for lower electronic states (106 atoms): 174 s on 32 vCPUs (AMD EPYC).", "r²SCAN+rVV10 single point on a slab in our DFT code, with a search for lower electronic states (106 atoms): 532 s on 32 vCPUs (Intel Xeon).", "optB88-vdW single point on a slab in our DFT code, with a search for lower electronic states (106 atoms): 152 s on 32 vCPUs (AMD EPYC).", "RPBE single point on a slab in our DFT code, with a search for lower electronic states (106 atoms): 115 s on 32 vCPUs (AMD EPYC).", "rev-vdW-DF2 force constants of an adsorbate by finite differences in our DFT code (106 atoms): 1,890 s on 16 vCPUs (Intel Xeon)."]}